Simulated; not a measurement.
{"formula": "AgCoAsO4", "space_group": "I-4", "property": "orbital make-up of the electronic states", "method": {"name": "r²SCAN+U (U = 2.3 eV on Co), with Löwdin's projections of the states", "program": "our DFT code", "known_error": "In our tests on eleven compounds of Cr to Ni, VASP's U, which acts on other orbitals than our DFT code's, gave the d states 1 to 9 points more of the valence edge, in one made the lowest empty state another band's, and moved the d states' centre up by up to 0.4 eV and the anion's p down by up to 0.6 in the five where those were compared, while another choice of orbitals often changes a share by 10 to 60% of itself."}, "notes": ["Our DFT code projects the states on free atoms' orbitals, made orthogonal by Löwdin's method, and our own script averages over energy, so counts and shares are approximate.", "A shell's centre is the mean energy of the middle 80% of its filled states, over all its element's atoms, and its marks are the means around their 10% and 90% points. Its count includes its share of the bonds, so a formally empty shell has one too.", "What a shell has below the lowest energy that is counted, as in the 2s bands of N, O and F, is left out, so its count can be short.", "Energies are from the valence-band top, and states are counted down to −12 eV, or −17 for As 4s. A shell may have gaps between its marks, so its centre is a mean and needn't be a level. Weight in a distant band can pull a mark far out, and the centre too.", "The U lowers the filled states of the shell that it acts on and raises the empty ones, so these figures depend on its size.", "The shares of the highest filled and the lowest empty state are means over any states that are degenerate with them. Those within 0.3 eV can differ, since a flatter band nearby can outweigh that state.", "The remaining notes are on the crystal's structure and ground state.", "In our tests on oxides, the gap in r²SCAN with a U missed measured ones by 0.5 eV on average, and was about as often too wide as too narrow.", "r²SCAN+U can choose the wrong magnetic order, or give one to a crystal that really has none."], "caution": "Some of these results are doubtful; see the notes after them.", "structure": {"cell": {"a": 5.338, "c": 7.539}, "sites": [["Ag", "2a", 0, 0, 0], ["Co", "2b", 0, 0, 0.5], ["As", "2c", 0, 0.5, 0.25], ["O", "8g", 0.1535, 0.2845, 0.3741]], "relaxed_in": "r²SCAN+U (U = 2.3 eV on Co)", "starting_structure": "a calculated one from the Alexandria database"}, "values": {"filled_shells": {"Ag 4d": {"electrons_per_atom": 9.9, "centre_eV": -1.42, "lower_mark_eV": -3.3, "upper_mark_eV": -0.4}, "Co 3d": {"electrons_per_atom": 7.2, "centre_eV": -2.77, "lower_mark_eV": -5.6, "upper_mark_eV": -0.6}, "As 4s": {"electrons_per_atom": 0.5, "centre_eV": -9.54, "lower_mark_eV": -9.7, "upper_mark_eV": -7.8}, "As 4p": {"electrons_per_atom": 1.2, "centre_eV": -5.88, "lower_mark_eV": -6.6, "upper_mark_eV": -2.9}, "O 2p": {"electrons_per_atom": 5.1, "centre_eV": -3.72, "lower_mark_eV": -6.9, "upper_mark_eV": -1.1}}, "shares_within_0.3_eV_of_the_valence_band_top_percent": {"Ag 4d": 51, "O 2p": 34, "Co 3d": 11, "As 4p": 1, "the rest": 2}, "shares_within_0.3_eV_of_the_conduction_band_bottom_percent": {"O 2p": 8, "As 4s": 8, "Ag 4d": 1, "Co 3d": 1, "the rest": 83}, "shares_of_the_highest_filled_state_percent": {"Ag 4d": 36, "O 2p": 35, "Co 3d": 26, "As 4p": 2, "the rest": 3}, "shares_of_the_lowest_empty_state_percent": {"As 4s": 8, "O 2p": 5, "Ag 4d": 1, "the rest": 86}, "other_spins_edge_below_the_valence_band_top_eV": 0.08, "other_spins_edge_above_the_conduction_band_bottom_eV": 0.18, "top_and_bottom_have_opposite_spins": true}, "ground_state": {"method": "r²SCAN+U", "program": "our DFT code", "energy_above_hull_meV_per_atom": 29, "magnetic_order": "ferromagnetic", "kind_of_order_is_decided_in_this_method": false}, "notes_on_the_results": {"notes": ["The rest of the states lies in shells that aren't named, such as most elements' outer s, or in no orbital, as between the atoms. At the conduction-band bottom it is so large that the named shells are a poor description. Most metals' empty p shells aren't projected on, so their neighbours' counts and shares take in part of that weight.", "The remaining notes are on the crystal's structure and ground state.", "The magnetic order is undecided, since the lowest states are too close to rank with confidence.", "The gap depends on the order: in r²SCAN+U and on the same k-points, another state, with opposed spins and no net moment, has a gap that is 0.10 eV wider.", "The electrons with a U may settle in several states, and this is the lowest that a search found in this cell."]}, "run_times": {"this_property": ["Our DFT code, r²SCAN+U single point with density of states (7 atoms, 7×7×7 k-mesh, 15×15×15 k-mesh for the density of states, spin-polarised): 49 s on 16 vCPUs (AMD EPYC)."]}}